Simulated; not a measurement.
{"formula": "AgHgPuO5", "space_group": "C2/c", "property": "effective masses", "method": {"name": "r²SCAN without spin–orbit coupling or phonons, as the bare bands' conductivity masses, averaged over each edge's carriers at 300 K", "program": "The DFT code and BoltzTraP2 26.3.1"}, "notes": ["A carrier's mass is the harmonic mean over directions.", "The distance to the next band is the least at one k-point, among the states within 0.1 eV of the edge.", "The moments are held in their order, which a real crystal may have lost at 300 K. Another order, even of nearly the same energy, can halve or double a heavy mass.", "In reality an actinide's 5f bands are much changed by spin–orbit coupling and by correlation, which are left out, so the figures for any edge that is made of them are only a rough guide.", "The remaining notes are on the crystal's structure and ground state.", "A partly filled 5f shell has several states in r²SCAN, and a calculation can end in one that is up to 0.1 eV per atom above the lowest, with another gap and another ranking of the magnetic orders.", "r²SCAN puts the filled 5f levels of plutonium too high and the empty ones too low, so the real gap may be much wider than r²SCAN's, as it was by 1.5 to 2 eV in our tests of three dioxides.", "With spin–orbit coupling a gap in r²SCAN is usually too narrow, so it needn't be nearer the real one than the gap without.", "r²SCAN can choose the wrong magnetic order, or give one to a crystal that really has none."], "caution": "Some of these results are doubtful; see the notes after them.", "structure": {"cell": {"a": 7.241, "b": 10.729, "c": 7.386, "beta": 111.59}, "sites": [["Ag", "4e", 0, -0.0039, 0.25], ["Hg", "4e", 0, 0.4357, 0.25], ["Pu", "4c", 0.25, 0.25, 0], ["O", "4e", 0, 0.7099, 0.25], ["O", "8f", 0.0924, 0.1666, 0.0983], ["O", "8f", 0.1928, 0.4276, 0.113]], "relaxed_in": "r²SCAN", "starting_structure": "a calculated one from the Alexandria database"}, "values": {"electron_mass_mₑ": 3.7, "electron_masses_by_direction_mₑ": {"at 5° from [101]": 1.7, "at 4° from [10−1]": 6.0, "along b": 17}, "electron_density_of_states_mass_mₑ": 4.6, "effective_density_of_conduction_states_at_300_K_per_cm3": 2.5e+20, "distance_to_the_next_conduction_band_of_its_spin_eV": 0.0, "hole_mass_mₑ": 4.0, "hole_masses_by_direction_mₑ": {"at 8° from a": 2.8, "at 8° from the normal to the ab plane": 4.4, "along b": 5.9}, "hole_density_of_states_mass_mₑ": 6.3, "effective_density_of_valence_states_at_300_K_per_cm3": 3.9e+20, "distance_to_the_next_valence_band_of_its_spin_eV": 0.0}, "ground_state": {"method": "r²SCAN", "program": "dft", "energy_above_hull_meV_per_atom": 62, "magnetic_order": "antiferromagnetic"}, "notes_on_the_results": {"notes": ["The gap of these bands, 0.81 eV, is well under HSE06's, 1.86, so their edges may be other states than the real ones, or have other shapes.", "The magnetic cell is twice as large as the crystal's primitive cell. That folds the bands, so the next band can be the same one, brought from another wavevector.", "The remaining notes are on the crystal's structure and ground state.", "The ground state's moments on plutonium are the spins alone, without the orbital moments that spin–orbit coupling brings. The real moments on plutonium, and their order, may be quite different, or they may vanish.", "The ground state's band edges weren't searched for again with spin–orbit coupling, so its gap with that may be too wide."], "on_the_method": {"known_error": "We have no test on magnets or on bands as narrow as its electrons' and holes', whose masses depend strongly on the functional, and whose real carriers often hop as small polarons."}}, "run_times": {"this_property": ["r²SCAN single point with band energies, 9 runs (32 atoms, 80 k-points, spin-polarised): from 95 s (bands at 1 k-point) to 5.9 min (bands at 232 k-points) on 16 vCPUs (Intel Xeon), summing to 36 min.", "BoltzTraP2, band interpolation and Boltzmann transport (32 atoms, 28 bands, 495 irreducible k-points): 8 s on 4 vCPUs (AMD EPYC).", "Together these used 9.6 vCPU-hours."]}}